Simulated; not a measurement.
{"material": "amorphous SiO₂/largely crystalline HfO₂ with an oxide layer of 75% Ga and 25% Y", "family": "dipole layers between amorphous silica and largely crystalline hafnia", "design": {"dopant": "Ga", "codopant": "Y", "share": 25}, "added_cations_1e14_per_cm2": {"Ga": 5.44, "Y": 1.81}, "method": "Learned potentials made this structure. NEP89 quenched the two films, and PET-MAD relaxed them, and then, with every mass set to 25 u, melted the middle of the stack at 5000 K, held it at 3200 K for 4.5 ps, cooled it to 1400 K in 9 ps and then to 100 K, and relaxed it. r²SCAN at 500 eV (PAW, Γ point, dipole correction) then relaxed it for up to 12 steps, towards 0.12 eV/Å. Atoms tagged 0 stayed where the potentials put them, and those tagged 2 moved as one body. The undoped stacks' and crystalline oxides' values were calculated beforehand in the DFT code, with the same PAW files. A threshold shift is the vacuum step of a blank, which is the same stack with a layer of HfO₂, less this stack's.", "check_against_measurements": "This method missed its check: for six elements, differences between mean shifts were 0.32 V off, where 0.25 was allowed and predicting no change gives 0.44. That supports a large change's direction, and not its size. The other quantities are unchecked. No measured shift was compared for Ga. Measured with Y alone, in other stacks: −0.14 V for 0.1 nm of its oxide, and −0.22 V for 0.7 nm (Zheng et al., IEEE Transactions on Electron Devices, 2022).", "limits": "There is no silicon channel, gate metal or fixed charge, and the layer was put at the interface by hand. The potentials have no explicit long-range electrostatics. PET-MAD's energies favour large dipoles more than r²SCAN's do, so it probably exaggerates differences between layers. The slab's free faces can set its gap. The melt's height is fixed by an assumed volume for each oxide, which the added thickness mostly repeats.", "note": "This is one small glass. Its step scatters from glass to glass by 0.6 to 1.2 V, depending on the layer, so only the mean of many is a prediction. A state's shares are as the DFT code divides it among the atoms, and another division would give other shares.", "zero_of_the_shifts": "The blank only adds HfO₂ to HfO₂, which should shift nothing, yet its vacuum step lies 0.26 ± 0.05 V from that of the stack with no layer, for an unknown cause. So the zero of these shifts is unsure by about that much, and those from the blank were mostly more negative than the measured ones. This layer's mean shift is negative from the blank and positive from the stack with no layer, so the calculation doesn't show which way it moves a threshold.", "threshold_shift_of_all_cells_V": {"mean": -0.03, "standard_error": 0.063, "cells": 128, "mean_from_the_stack_with_no_layer": 0.234}, "r2SCAN": {"vacuum_step_hafnia_less_silica_eV": -0.618, "slab_gap_eV": 3.978, "highest_filled_state_shares": {"Si": 0.0, "O": 0.96, "Hf": 0.04, "Ga": 0.0, "Y": 0.0}, "lowest_empty_state_shares": {"Si": 0.1, "O": 0.6, "Hf": 0.07, "Ga": 0.18, "Y": 0.04}, "threshold_shift_V": -0.623, "largest_force_left_eV_per_angstrom": 0.119, "dopants": {"Ga": {"effective_coordination_number": 4.02, "oxygen_bond_angstrom": 1.852, "share_of_its_oxygens_on_Si": 0.37, "share_of_its_oxygens_on_Hf": 0.58}, "Y": {"effective_coordination_number": 5.66, "oxygen_bond_angstrom": 2.341, "share_of_its_oxygens_on_Si": 0.08, "share_of_its_oxygens_on_Hf": 0.83}}, "Si_O_Si_bridges": 44, "oxygens_on_one_Si": 8, "O_O_bonds": 0}, "structure_from_the_learned_potentials": {"cell_angstrom": [10.5, 10.5, 29.0], "elements": "Si Si O O O O Si Si O Si Si Si O O Si O O O O O Si Si Si O Si Si O O Si Si O Si O O O O O Si Si O O O O O O O O O O O Si O Si O O O Si O O O Si O O O O O O O O Si Si O O O O O Hf Hf Hf O O O Hf O O O O O Hf O Hf O Hf O O O O Hf O O Hf O Hf Hf Hf O O Hf Hf O Hf O O O O O Hf O O O O O Hf Hf Hf O Hf O Hf O O O O O O Hf O O O O O Hf O Hf O Ga Ga O Ga O Ga O Y O O Y O O O O O Ga Ga O", "tags": "11101110100010000010101010011111000100001110011001001010010111100110010111211111121212222121212112221222111211222212111221212112221111222222112111111111111111111111", "positions_angstrom": [[9.99, 0.055, 13.068], [7.867, 1.186, 9.309], [1.827, 5.69, 9.785], [2.651, 1.291, 7.437], [9.722, 0.457, 14.61], [8.714, 9.639, 12.546], [1.919, 8.635, 12.639], [8.625, 1.405, 6.328], [7.246, 7.447, 12.998], [2.862, 2.906, 7.368], [1.826, 6.92, 8.72], [10.411, 3.842, 6.278], [3.757, 4.123, 13.885], [6.499, 3.457, 7.601], [7.624, 4.631, 7.645], [4.256, 3.054, 6.446], [7.015, 5.874, 6.821], [8.949, 10.359, 5.905], [5.906, 9.532, 12.422], [7.37, 8.236, 5.779], [7.813, 2.239, 11.405], [3.783, 0.12, 7.475], [2.392, 4.188, 10.097], [3.461, 9.398, 6.444], [7.331, 8.875, 12.081], [7.291, 8.768, 8.986], [8.755, 1.414, 7.971], [0.908, 7.533, 12.025], [0.243, 6.142, 12.44], [8.275, 5.005, 10.783], [1.276, 2.696, 19.961], [3.362, 5.12, 12.706], [2.096, 7.242, 5.574], [6.136, 8.044, 8.096], [7.091, 1.838, 5.842], [4.619, 6.235, 12.737], [9.135, 4.276, 7.191], [0.604, 6.722, 6.062], [6.324, 7.329, 6.632], [3.176, 3.6, 8.826], [1.535, 0.46, 10.19], [8.763, 1.086, 10.668], [8.678, 3.595, 11.443], [7.843, 4.937, 9.209], [9.776, 2.42, 5.696], [7.464, 8.267, 10.54], [1.605, 8.402, 9.37], [1.421, 3.504, 6.861], [3.222, 7.095, 7.897], [9.625, 5.854, 11.264], [3.409, 7.758, 6.419], [8.639, 8.682, 8.026], [6.239, 6.104, 12.831], [4.869, 7.239, 5.91], [2.937, 9.156, 11.458], [10.0, 7.893, 5.797], [8.78, 8.806, 6.378], [0.886, 9.758, 13.094], [7.026, 10.352, 9.234], [6.872, 5.425, 11.524], [1.322, 1.643, 11.31], [1.659, 5.308, 12.866], [1.246, 3.119, 10.571], [5.224, 0.85, 7.25], [3.758, 9.966, 8.936], [0.017, 1.414, 12.285], [3.492, 4.42, 11.258], [0.204, 5.249, 5.441], [0.657, 6.54, 7.679], [2.489, 9.652, 9.953], [5.748, 2.313, 6.729], [6.876, 2.312, 10.023], [1.212, 0.889, 17.187], [6.0, 2.488, 19.734], [7.984, 2.476, 23.554], [5.563, 0.623, 17.481], [7.996, 6.091, 18.2], [5.25, 4.352, 19.153], [5.272, 7.681, 19.295], [4.383, 8.571, 17.753], [3.174, 0.874, 18.932], [2.734, 5.981, 23.547], [0.286, 7.552, 19.389], [10.426, 2.479, 23.496], [0.91, 9.475, 19.862], [7.986, 5.975, 23.548], [2.727, 9.48, 23.551], [10.379, 7.732, 21.54], [9.13, 7.728, 23.126], [9.345, 5.917, 19.627], [6.543, 9.476, 22.026], [0.685, 4.45, 17.721], [9.131, 0.725, 23.128], [6.814, 7.746, 17.967], [7.657, 4.222, 21.737], [5.196, 8.216, 15.274], [4.49, 1.446, 14.416], [3.878, 0.727, 23.126], [5.13, 0.726, 21.542], [7.659, 0.724, 21.74], [4.631, 9.623, 14.072], [5.13, 7.725, 21.539], [3.878, 7.729, 23.123], [3.88, 4.228, 23.128], [1.022, 0.88, 19.181], [1.876, 7.534, 18.12], [6.367, 10.406, 14.95], [1.294, 5.981, 22.02], [6.258, 9.253, 16.653], [2.232, 6.023, 16.122], [6.544, 5.975, 22.025], [7.658, 7.727, 21.738], [5.13, 4.226, 21.543], [10.381, 0.727, 21.54], [1.286, 5.779, 19.881], [10.426, 5.98, 23.493], [2.43, 5.48, 18.123], [0.668, 8.802, 15.999], [4.03, 6.03, 19.29], [2.408, 7.731, 21.732], [2.409, 0.73, 21.735], [6.035, 9.508, 19.913], [6.543, 2.473, 22.026], [8.384, 2.025, 17.374], [1.291, 9.48, 22.021], [9.705, 1.851, 18.867], [5.077, 0.711, 19.42], [10.422, 9.48, 23.496], [1.294, 2.479, 22.023], [2.732, 2.48, 23.552], [3.68, 3.764, 18.035], [6.162, 5.033, 17.438], [6.531, 5.961, 19.829], [8.347, 3.908, 18.365], [5.168, 9.476, 23.494], [9.131, 4.224, 23.124], [5.174, 2.476, 23.5], [5.176, 5.98, 23.499], [7.979, 9.476, 23.559], [2.408, 4.229, 21.737], [8.351, 10.478, 17.127], [10.165, 3.984, 19.413], [10.38, 4.225, 21.538], [2.495, 8.213, 16.239], [6.928, 2.718, 15.818], [6.923, 4.529, 15.867], [0.398, 1.4, 15.615], [8.558, 5.519, 16.148], [8.321, 6.752, 14.653], [8.075, 8.296, 15.55], [6.377, 1.639, 14.408], [1.791, 2.56, 15.111], [3.409, 1.43, 16.747], [9.703, 2.741, 16.099], [9.437, 7.758, 17.95], [0.49, 4.661, 15.573], [3.279, 10.057, 15.697], [2.876, 8.259, 13.882], [7.139, 1.963, 12.813], [2.642, 1.627, 12.234], [9.939, 6.078, 13.891], [9.44, 9.041, 16.549], [3.095, 2.444, 13.747], [6.782, 5.452, 14.248]]}, "structure_after_r2SCAN": {"cell_angstrom": [10.5, 10.5, 29.0], "elements": "Si Si O O O O Si Si O Si Si Si O O Si O O O O O Si Si Si O Si Si O O Si Si O Si O O O O O Si Si O O O O O O O O O O O Si O Si O O O Si O O O Si O O O O O O O O Si Si O O O O O Hf Hf Hf O O O Hf O O O O O Hf O Hf O Hf O O O O Hf O O Hf O Hf Hf Hf O O Hf Hf O Hf O O O O O Hf O O O O O Hf Hf Hf O Hf O Hf O O O O O O Hf O O O O O Hf O Hf O Ga Ga O Ga O Ga O Y O O Y O O O O O Ga Ga O", "tags": "11101110100010000010101010011111000100001110011001001010010111100110010111211111121212222121212112221222111211222212111221212112221111222222112111111111111111111111", "positions_angstrom": [[10.16, -0.018, 13.033], [7.913, 1.155, 9.323], [1.852, 5.69, 9.782], [2.651, 1.291, 7.437], [9.95, 0.3, 14.598], [8.895, 9.584, 12.475], [2.092, 8.579, 12.58], [8.625, 1.405, 6.328], [7.406, 7.426, 12.934], [2.862, 2.906, 7.368], [1.826, 6.92, 8.72], [10.411, 3.842, 6.278], [3.975, 4.07, 13.775], [6.499, 3.457, 7.601], [7.624, 4.631, 7.645], [4.256, 3.054, 6.446], [7.015, 5.874, 6.821], [8.949, 10.359, 5.905], [6.085, 9.541, 12.287], [7.37, 8.236, 5.779], [8.023, 2.231, 11.377], [3.783, 0.12, 7.475], [2.449, 4.204, 10.11], [3.461, 9.398, 6.444], [7.497, 8.842, 12.024], [7.291, 8.768, 8.986], [8.755, 1.414, 7.971], [1.078, 7.488, 11.964], [0.413, 6.093, 12.338], [8.407, 4.995, 10.74], [1.661, 2.561, 19.757], [3.546, 5.105, 12.648], [2.096, 7.242, 5.574], [6.136, 8.044, 8.096], [7.091, 1.838, 5.842], [4.788, 6.225, 12.687], [9.135, 4.276, 7.191], [0.604, 6.722, 6.062], [6.324, 7.329, 6.632], [3.176, 3.6, 8.826], [1.56, 0.445, 10.181], [8.903, 1.044, 10.609], [8.895, 3.581, 11.337], [7.843, 4.937, 9.209], [9.776, 2.42, 5.696], [7.584, 8.222, 10.487], [1.595, 8.407, 9.346], [1.421, 3.504, 6.861], [3.222, 7.095, 7.897], [9.768, 5.858, 11.166], [3.409, 7.758, 6.419], [8.639, 8.682, 8.026], [6.405, 6.087, 12.816], [4.869, 7.239, 5.91], [3.067, 9.112, 11.376], [10.0, 7.893, 5.797], [8.78, 8.806, 6.378], [1.079, 9.729, 12.996], [7.026, 10.352, 9.234], [7.031, 5.355, 11.538], [1.422, 1.63, 11.306], [1.837, 5.268, 12.807], [1.326, 3.134, 10.623], [5.224, 0.85, 7.25], [3.758, 9.966, 8.936], [0.13, 1.396, 12.3], [3.635, 4.458, 11.173], [0.204, 5.249, 5.441], [0.657, 6.54, 7.679], [2.504, 9.638, 9.936], [5.748, 2.313, 6.729], [6.991, 2.303, 10.065], [1.522, 0.792, 17.042], [6.385, 2.314, 19.504], [8.384, 2.321, 23.345], [5.865, 0.491, 17.292], [8.346, 5.977, 18.056], [5.602, 4.195, 18.987], [5.606, 7.526, 19.105], [4.688, 8.447, 17.605], [3.503, 0.727, 18.767], [3.134, 5.826, 23.339], [0.648, 7.406, 19.195], [10.826, 2.324, 23.288], [1.303, 9.313, 19.665], [8.386, 5.82, 23.34], [3.127, 9.325, 23.343], [10.779, 7.577, 21.331], [9.53, 7.573, 22.918], [9.724, 5.785, 19.454], [6.943, 9.321, 21.818], [1.051, 4.306, 17.516], [9.531, 0.57, 22.92], [7.123, 7.594, 17.768], [8.057, 4.068, 21.528], [5.45, 8.125, 15.108], [4.744, 1.393, 14.293], [4.278, 0.572, 22.918], [5.53, 0.571, 21.333], [8.059, 0.569, 21.532], [4.849, 9.564, 13.969], [5.53, 7.57, 21.331], [4.278, 7.574, 22.915], [4.28, 4.073, 22.92], [1.359, 0.737, 19.029], [2.233, 7.368, 17.945], [6.624, 10.302, 14.796], [1.694, 5.826, 21.812], [6.567, 9.133, 16.498], [2.563, 5.902, 15.927], [6.944, 5.82, 21.817], [8.058, 7.572, 21.53], [5.53, 4.071, 21.335], [10.781, 0.572, 21.332], [1.657, 5.61, 19.674], [10.826, 5.825, 23.285], [2.795, 5.323, 17.909], [0.985, 8.693, 15.879], [4.38, 5.864, 19.103], [2.808, 7.576, 21.524], [2.809, 0.575, 21.526], [6.397, 9.357, 19.701], [6.943, 2.318, 21.818], [8.67, 1.923, 17.285], [1.691, 9.326, 21.813], [10.045, 1.745, 18.726], [5.413, 0.546, 19.228], [10.822, 9.326, 23.287], [1.694, 2.324, 21.815], [3.132, 2.325, 23.344], [4.045, 3.595, 17.83], [6.482, 4.926, 17.307], [6.891, 5.816, 19.653], [8.689, 3.806, 18.215], [5.568, 9.321, 23.286], [9.531, 4.069, 22.915], [5.574, 2.321, 23.292], [5.576, 5.825, 23.291], [8.379, 9.321, 23.351], [2.808, 4.074, 21.528], [8.64, 10.369, 17.026], [10.542, 3.856, 19.227], [10.78, 4.07, 21.33], [2.821, 8.099, 16.099], [7.197, 2.61, 15.752], [7.232, 4.416, 15.751], [0.667, 1.314, 15.506], [8.856, 5.416, 16.009], [8.549, 6.672, 14.568], [8.369, 8.239, 15.413], [6.628, 1.548, 14.354], [2.031, 2.488, 14.967], [3.714, 1.36, 16.625], [9.967, 2.641, 15.974], [9.766, 7.651, 17.791], [0.782, 4.554, 15.391], [3.561, 9.975, 15.577], [3.074, 8.181, 13.783], [7.442, 1.978, 12.82], [2.792, 1.586, 12.146], [10.125, 5.999, 13.774], [9.754, 8.97, 16.411], [3.345, 2.384, 13.632], [6.975, 5.428, 14.21]]}, "run_times": ["melt and quench of 2 cells with the learned potential PET-MAD, 64 runs (164 atoms): 2,656 to 9,174 s each on 4 vCPUs (AMD EPYC, Intel Xeon).", "r²SCAN relaxation, 128 runs (164 atoms): 116 to 869 s each on 16 vCPUs (AMD EPYC, Intel Xeon).", "HSE06 single point, 4 runs (164 atoms): 796 to 1,583 s each on 16 vCPUs (Intel Xeon)."]}